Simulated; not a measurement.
{"formula": "PdAg5Au2", "space_group": "Cm", "property": "electric field gradients and quadrupole couplings", "method": {"name": "r²SCAN", "program": "our DFT code", "known_error": "These runs use's own PAW data, which differ from the ground state's."}, "notes": ["The gradients are for atoms at rest. Vzz is the tensor's principal value of largest size. A coupling is the size of eQVzz/h, for the isotope's tabulated quadrupole moment Q (Stone, IAEA, INDC(NDS)-0833, 2021). A site's number counts its element's sites in the structure's order.", "Spin–orbit coupling is left out, which can move the gradients at and beside Au. In our tests it moved some heavy elements' by next to nothing, and Bi's in Bi₂Se₃ by over half.", "The remaining notes are on the crystal's structure and ground state.", "The crystal lies 11 meV per atom above another structure of this formula, one from Alexandria in space group Pbam."], "caution": "Some of these results are doubtful; see the notes after them.", "structure": {"cell": {"a": 9.528, "b": 5.748, "c": 4.973, "beta": 90.04}, "sites": [["Pd", "2a", 0, 0, 0], ["Ag", "2a", 0.2499, 0, 0.6695], ["Ag", "4b", 0.0015, 0.2475, 0.4991], ["Ag", "4b", 0.2509, 0.2488, 0.1663], ["Au", "2a", 0.5012, 0, 0.9993], ["Au", "2a", 0.7531, 0, 0.6679]], "relaxed_in": "r²SCAN", "starting_structure": "a calculated one from the Alexandria database"}, "values": {"sites": {"Pd": {"Vzz_1e21_V_per_m2": 0.98, "asymmetry": 0.91, "isotope": "105Pd", "quadrupole_coupling_size_MHz": 15.7, "highest_NQR_line_MHz": 4.22}, "Ag1": {"Vzz_1e21_V_per_m2": -1.33, "asymmetry": 0.75}, "Ag2": {"Vzz_1e21_V_per_m2": 2.49, "asymmetry": 0.77}, "Ag3": {"Vzz_1e21_V_per_m2": -1.72, "asymmetry": 0.47}, "Au1": {"Vzz_1e21_V_per_m2": -7.1, "asymmetry": 0.52, "Vzz_axis": "along b (towards a neighbouring Pd)", "isotope": "197Au", "quadrupole_coupling_size_MHz": 93.9, "highest_NQR_line_MHz": 49.0}, "Au2": {"Vzz_1e21_V_per_m2": -2.44, "asymmetry": 0.39, "Vzz_axis": "at 30° to its shortest bond (to Pd)", "isotope": "197Au", "quadrupole_coupling_size_MHz": 32.2, "highest_NQR_line_MHz": 16.5}}}, "ground_state": {"method": "r²SCAN", "program": "our DFT code", "energy_above_hull_meV_per_atom": 11, "magnetic_order": "none"}, "notes_on_the_results": {"notes": ["At Au2, a coarser mesh of k-points changes the gradient by 9%.", "By Löwdin's projections in our DFT code, Au1's d orbitals hold 9.79 electrons, and dxy + dx²−y² − (dxz + dyz)/2 − dz² is +0.01, with z along the axis of Vzz; Au2's d orbitals hold 9.80 electrons, and dxy + dx²−y² − (dxz + dyz)/2 − dz² is 0.00, with z along the axis of Vzz. These counts move charge from anions to cations, so they compare only between sites with like neighbours, and to about 0.03 electron. A positive imbalance makes Vzz more positive, but uneven p orbitals, which aren't counted, often outweigh it.", "The gradient at Pd is what is left of large parts that cancel. In our repeats of gradients over 0.3 × 10²¹ V/m² that passed our other checks, our DFT code's and VASP's sizes differed by over a quarter at 3 of 36 sites of Pd.", "The gradient at Au1 and Au2 is less sure than the known error says. Those of linear gold(I) were 11 to 38% too small, and those of square-planar gold(III) up to 1.9 mm/s off, most of all where the measured one is near zero.", "At Pd, Ag1, Ag2 and Ag3, a coarser mesh of k-points may change the gradient by up to a quarter, or by 0.04 × 10²¹ V/m² where it is small.", "Where the asymmetry is near 1, Vzz's sign and axis say little."]}, "run_times": {"this_property": ["Our DFT code, r²SCAN single point with electric field gradients (8 atoms, 2,880 k-points): 83 s on 16 vCPUs (Intel Xeon).", "Our DFT code, r²SCAN single point with electric field gradients on a coarser k-mesh as a check (8 atoms, 1,344 k-points): 90 s on 4 vCPUs (Intel Xeon).", "Our DFT code, r²SCAN single point (8 atoms, 672 k-points): 25 s on 16 vCPUs (AMD EPYC).", "Together these used 35 vCPU-minutes."]}}